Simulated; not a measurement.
{"formula": "CoPt", "space_group": "P4/nmm", "property": "Bader charges", "method": {"name": "r²SCAN, with Bader's analysis of the density", "program": "our DFT code", "known_error": "In our tests on over 100 crystals, our DFT code's and VASP's mean charges of an element differed by 0.01 e in the median, and by about 0.3 e at most, in perchlorates, where our DFT code's match a calculation with all the electrons."}, "notes": ["A Bader charge is not an oxidation state: in a salt it's usually smaller, and in an alloy it also counts how the atoms share the space.", "Our own script averages the atoms' charges, and gives any maximum of the density on a bond between two like atoms of a non-metal or metalloid to those atoms.", "Electrons between the atoms, as in an electride, count as an atom's unless the density has a maximum there.", "The values leave out spin–orbit coupling.", "The remaining notes are on the crystal's structure and ground state.", "r²SCAN puts the magnetic metals Cr, Fe and Co too low in energy beside many of their compounds, so one that has been made can seem unstable, most of all where that element is among its competing phases.", "r²SCAN can give a metal moments that are too large, or that the real one lacks, and can choose the wrong order."], "caution": "The crystal's structure or ground state is in some doubt; see the notes after the results.", "structure": {"origin_choice": 2, "cell": {"a": 2.723, "c": 7.121}, "sites": [["Co", "2c", 0.25, 0.25, 0.1014], ["Pt", "2c", 0.25, 0.25, 0.6474]], "relaxed_in": "r²SCAN", "starting_structure": "a calculated one from the Alexandria database"}, "values": {"mean_charges_e": {"Co": 0.31, "Pt": -0.31}, "mean_basin_volumes_Å3": {"Co": 10.3, "Pt": 16.1}}, "ground_state": {"method": "r²SCAN", "program": "our DFT code", "energy_above_hull_meV_per_atom": 68, "magnetic_order": "ferromagnetic"}, "notes_on_the_results": {"notes": ["The remaining notes are on the crystal's structure and ground state.", "Another structure of this formula, a measured one (COD 1525472) in space group P4/mmm, lies 65 meV per atom below the crystal."]}, "run_times": {"this_property": ["Our DFT code, r²SCAN single point with Bader charges (4 atoms, 3,888 k-points, spin-polarised): 93 s on 4 vCPUs (AMD EPYC)."]}}